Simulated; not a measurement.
{"formula": "Mn2AuC", "space_group": "R-3m", "property": "electric field gradients and quadrupole couplings", "method": {"name": "r²SCAN", "program": "dft", "known_error": "These runs use the DFT code's usual PAW data, as the ground state did."}, "notes": ["The gradients are for atoms at rest. Vzz is the tensor's principal value of largest size. A coupling is the size of eQVzz/h, for the isotope's tabulated quadrupole moment Q (Stone, IAEA, INDC(NDS)-0833, 2021).", "Spin–orbit coupling is left out, which can move the gradients at and beside Au. In our tests it moved some heavy elements' by next to nothing, and Bi's in Bi₂Se₃ by over half.", "The gradients are those of the magnetic state, whose order, uneven filling of the orbitals or slight distortion can give a site a gradient or an asymmetry that the structure's symmetry forbids. Where it makes a site's atoms differ, the largest is given. An NQR line leaves out the hyperfine field of that order, which would split it.", "The remaining notes are on the crystal's structure and ground state.", "r²SCAN can give a metal moments that are too large, or that the real one lacks, and can choose the wrong order."], "caution": "Some of these results are doubtful; see the notes after them.", "values": {"sites": {"Mn": {"Vzz_1e21_V_per_m2": 0.14, "asymmetry": 0.0, "isotope": "55Mn", "quadrupole_coupling_size_MHz": 1.13, "highest_NQR_line_MHz": 0.339}, "Au": {"Vzz_1e21_V_per_m2": -14.1, "asymmetry": 0.0, "Vzz_axis": "along c", "isotope": "197Au", "quadrupole_coupling_size_MHz": 187, "highest_NQR_line_MHz": 93.6}, "C": {"Vzz_1e21_V_per_m2": 0.26, "asymmetry": 0.0}}}, "structure": {"cell": {"a": 2.947, "c": 19.571}, "sites": [["Mn", "6c", 0, 0, 0.2209], ["Au", "3a", 0, 0, 0], ["C", "3b", 0, 0, 0.5]], "relaxed_in": "r²SCAN", "starting_structure": "a calculated one from the Alexandria database"}, "ground_state": {"method": "r²SCAN", "program": "dft", "energy_above_hull_meV_per_atom": 153, "magnetic_order": "antiferromagnetic"}, "notes_on_the_results": {"notes": ["By Löwdin's projections in the DFT code, Au's d orbitals hold 9.70 electrons, and dxy + dx²−y² − (dxz + dyz)/2 − dz² is +0.05, with z along the axis of Vzz. These counts move charge from anions to cations, so they compare only between sites with like neighbours, and to about 0.03 electron. A positive imbalance makes Vzz more positive, but uneven p orbitals, which aren't counted, often outweigh it.", "The gradient at Au is less sure than the known error says. Those of linear gold(I) were 11 to 38% too small, and those of square-planar gold(III) up to 1.9 mm/s off, most of all where the measured one is near zero.", "At Mn and C, a coarser mesh of k-points may change the gradient by up to a quarter, or by 0.04 × 10²¹ V/m² where it is small."]}, "run_times": {"this_property": ["r²SCAN single point with electric field gradients (8 atoms, 5,292 k-points, spin-polarised): 1.9 min on 16 vCPUs (Intel Xeon).", "r²SCAN single point with electric field gradients on a coarser k-mesh as a check (8 atoms, 1,936 k-points, spin-polarised): 3.2 min on 4 vCPUs (Intel Xeon).", "r²SCAN single point (8 atoms, 2,888 k-points, spin-polarised): 96 s on 16 vCPUs (Intel Xeon).", "Together these used 69 vCPU-minutes."]}}